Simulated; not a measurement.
{"property": "how strain changes a hop's barrier", "host": "fcc Al", "formula": "Al", "defect": "Si on a site of Al paired with a vacancy of Al", "symbol": "Si_Al–v_Al", "method": "Plane-wave PAW DFT, in a supercell of 108 sites with 6×6×6 k-points, Methfessel–Paxton smearing of 0.2 eV and the defect's own symmetry, at 0 K and without vibrations, dispersion or spin–orbit coupling. The starts are the lowest form and the highest saddle of the lowest path for long-range travel that a search with elastic bands had found in r²SCAN, without strain and with an older build. That path keeps the vacancy within 4.0 Å of the guest. PBEsol relaxed the atoms to 0.005 eV/Å without strain, and to 0.01 at each strain of the series. The saddle, to twice those forces, came from a minimum-mode search on 2×2×2 k-points that tested its curvature and order once but not its ends, and was mostly followed by relaxations across that mode and our own Newton steps along it. r²SCAN and RPBE each moved the atoms again, without strain. Each method has its own lattice and elastic constants, and its cutoff's middle is 390 eV in PBEsol, 450 eV in r²SCAN and 390 eV in RPBE. Each relaxed cell was searched for lower electronic states of that symmetry. A strained one starts from the unstrained structure and magnetic order, so another form may come lower under strain. Dipoles come from the stress less the perfect supercell's, averaged over the defect's own symmetry.", "known_error": "This kind missed its check against measurements. The main methods missed five measured migration volumes, all small and four of them in metals, by 93% of their mean size on average, and one in its sign. PBEsol came within 15% on average of ten activation volumes of diffusion in Cu, Ag, Au and Al, but those are mostly the vacancy's formation. Five interstitials' anisotropies at rest in bcc metals came within 4% on average, though four were measured only as one range. No compound or saddle's anisotropy was checked. The k-mesh suits the barrier and the migration volume, in which its error mostly cancels, but is coarse for each state's own relaxation volume and dipole. ", "definitions": "Strain and stress are positive in tension. The conventional cell's a lies along x and its b in the plane of x and y, and tensors are listed as xx, yy, zz, yz, xz and xy. The elastic dipole is minus the formation energy's slope in the strain, with the atoms' chemical potentials fixed. The relaxation volume is that energy's slope in the pressure, where 1 Å³ is 6.24 meV/GPa. It's the crystal's change of volume at a fixed number of sites. An atom's listed neighbours are only its nearest, and may leave out bonds that are over about a tenth longer. So these volumes and the series leave out the new site that a vacancy's atom may take elsewhere, which its formation volume and enthalpy would include. The barrier is the saddle's energy over the lowest form's, which needn't lie beside it, and leaves out the defect's formation. The migration dipole is the saddle's less the mean over the lowest form's orientations, and a positive migration volume means that pressure raises the barrier. Under biaxial strain the crystal is a film on the named plane with a free face, and under uniaxial stress a bar along the named direction with free sides, both by linear elasticity. Slopes are for the printed orientation under each equivalent plane or direction. The series takes at each sign the one that lowers the energy most, as if the defect could turn, and does so for the form and the saddle separately, so it gives the easiest copy of this hop, which needn't be enough for long-range travel. The barrier's slopes hold only while a strain splits the lowest form's orientations by less than kT.", "notes": ["Another saddle on the path lay within 0.15 eV of this one, and could become the highest under strain.", "Another form lay within 0.15 eV of the lowest, and could fall below it under strain."], "host_crystal": {"space_group": "Fm-3m", "a_b_c_Å": {"PBEsol": [4.015, 4.015, 4.015], "r²SCAN": [3.994, 3.994, 3.994], "RPBE": [4.065, 4.065, 4.065]}, "volume_per_atom_Å3": {"PBEsol": 16.18, "r²SCAN": 15.93, "RPBE": 16.8}, "bulk_modulus_GPa": {"PBEsol": 82, "r²SCAN": 92, "RPBE": 76}, "elastic_constants_in_PBEsol_GPa": {"C11": 118, "C12": 64, "C44": 36}}, "lowest_form": {"structure_in_PBEsol": {"point_group_within_0.04_Å": "mm2", "in_words": "One Si has 11 Al at 2.76 to 2.84 Å, and lies on a site of Al, which in the perfect crystal has 12 neighbours at a mean 2.84 Å. A site of Al, which in the perfect crystal has 12 neighbours at a mean 2.84 Å, is empty, with 11 Al at 2.76 to 2.80 Å and 1 Si at 2.81 Å from its middle.", "nearest_atoms_Å": ["Si -0.99 -0.99 0.00", "Al 0.98 -0.98 1.93", "Al -0.98 0.98 1.93", "Al 0.98 -0.98 -1.93", "Al -0.98 0.98 -1.93", "Al 0.99 2.96 1.97", "Al 2.96 0.99 1.97", "Al 0.99 2.96 -1.97", "Al 2.96 0.99 -1.97", "Al 2.97 2.97 0.00", "Al -0.99 2.98 0.00", "Al 2.98 -0.99 0.00", "Al -3.02 0.98 0.00", "Al 0.98 -3.02 0.00", "Al -3.01 -1.01 2.00", "Al -3.00 -3.00 0.00", "Al -1.01 -3.01 2.00", "Al -3.01 -1.01 -2.00", "Al -1.01 -3.01 -2.00"]}, "Bader_charges_and_volumes_in_PBEsol": "Si -1.34 e and 23.6 Å³", "elastic_dipole_eV": {"PBEsol": [-3.8, -3.8, -4.6, 0.0, 0.0, 0.0], "r²SCAN": [-3.6, -3.6, -4.3, 0.0, 0.0, 0.0], "RPBE": [-3.5, -3.5, -4.2, 0.0, 0.0, 0.0]}, "relaxation_volume_Å3": {"PBEsol": -7.9, "r²SCAN": -6.7, "RPBE": -7.9}}, "saddle": {"structure_in_PBEsol": {"point_group_within_0.04_Å": "m", "in_words": "One Si has 1 Al at 2.54 Å and 9 Al at 2.71 to 2.87 Å, and lies 0.19 Å from a site of Al, which in the perfect crystal has 12 neighbours at a mean 2.84 Å. One Al lies between the sites, with 1 Si at 2.54 Å and 3 Al at 2.60 to 2.65 Å. A site of Al, which in the perfect crystal has 12 neighbours at a mean 2.84 Å, is empty, with 10 Al at 2.74 to 2.98 Å and 1 Si at 3.00 Å from its middle. A second has the same distances.", "nearest_atoms_Å": ["Si -0.79 -1.61 -0.79", "Al 0.23 0.48 0.23", "Al 1.34 -1.59 1.34", "Al -0.76 2.69 -0.76", "Al 1.29 2.67 1.29", "Al -2.75 -3.47 -0.73", "Al -0.73 -3.47 -2.75", "Al -2.72 -1.43 -2.72", "Al 1.23 0.56 3.21", "Al 3.21 0.56 1.23", "Al -2.65 0.56 -0.69", "Al -0.69 0.56 -2.65", "Al -2.66 -1.41 1.26", "Al 1.26 -1.41 -2.66", "Al 1.28 -3.47 -0.73", "Al -2.69 0.56 3.24", "Al -0.73 -3.47 1.28", "Al 3.24 0.56 -2.69", "Al -0.72 -1.42 3.24", "Al 3.24 -1.42 -0.72"]}, "Bader_charges_and_volumes_in_PBEsol": "Si -1.65 e and 23.8 Å³; Al +0.26 e and 18.0 Å³", "elastic_dipole_eV": {"PBEsol": [-3.7, 0.0, -3.7, -0.3, 0.4, -0.3], "r²SCAN": [-3.2, 1.1, -3.2, -0.3, 0.1, -0.3], "RPBE": [-3.3, 0.0, -3.3, -0.3, 0.4, -0.3]}, "relaxation_volume_Å3": {"PBEsol": -4.8, "r²SCAN": -3.1, "RPBE": -4.6}}, "hop": {"largest_moves_between_its_ends": "Al by (1.9, 0.0, -1.9) Å", "barrier_eV": {"PBEsol": 0.55, "r²SCAN": 0.7, "RPBE": 0.53}, "migration_dipole_eV": {"PBEsol": [0.3, 4.1, 0.3, -0.3, 0.4, -0.3], "r²SCAN": [0.6, 5.0, 0.6, -0.3, 0.1, -0.3], "RPBE": [0.5, 3.7, 0.5, -0.3, 0.4, -0.3]}, "migration_volume_Å3": {"PBEsol": 3.1, "r²SCAN": 3.6, "RPBE": 3.3}, "slopes_of_the_barrier": {"meV_per_%_of_biaxial_strain": {"(1 1 1)": {"PBEsol": -20, "r²SCAN": -32, "RPBE": -20}, "(1 -1 -1), (1 1 -1)": {"PBEsol": -23, "r²SCAN": -26, "RPBE": -21}, "(1 -1 1)": {"PBEsol": -4, "r²SCAN": -15, "RPBE": -4}}, "meV_per_%_of_strain_under_uniaxial_stress": {"[1 0 0], [0 0 1]": {"PBEsol": 12, "r²SCAN": 12, "RPBE": 10}, "[0 1 0]": {"PBEsol": -38, "r²SCAN": -46, "RPBE": -34}}}, "classical_rates_with_an_assumed_prefactor_of_1e13_per_s": {"at_400_°C": {"log10_of_hops_per_s": {"PBEsol": 8.9, "r²SCAN": 7.8, "RPBE": 9.1}, "factor_at_1_GPa_of_pressure": {"PBEsol": 0.72, "r²SCAN": 0.68, "RPBE": 0.7}, "range_of_the_methods_in_decades": 1.3}}}, "agreement_of_the_methods": "Each of the defect's volumes and slopes has 3 methods. Of the 8 that aren't close to zero, they agree on every sign, and their range is a median 22% of the largest size.", "series_in_PBEsol": {"hydrostatic_pressure": {"volume_change_%": [-1.5, 0.0, 1.5], "pressure_GPa": [1.28, 0.0, -1.19], "lowest_form": {"mean_distance_from_Si_to_its_11_nearest_Al_Å": [2.793, 2.807, 2.821], "mean_distance_from_an_empty_site_of_Al_to_its_neighbours_Å": [2.768, 2.782, 2.796]}, "saddle": {"mean_distance_from_Si_to_its_8_nearest_Al_Å": [2.712, 2.726, 2.739], "mean_distance_from_an_empty_site_of_Al_to_its_neighbours_less_any_that_has_left_its_site_Å": [2.829, 2.843, 2.857]}, "barrier_eV": [0.571, 0.547, 0.523]}, "biaxial_strain_on_(1 1 1)_unless_another_is_named": {"strain_%": [-2.0, -1.0, 0.0, 1.0, 2.0], "stress_GPa": [-3.16, -1.48, 0.0, 1.28, 2.36], "volume_change_per_unit_strain": 1.12, "lowest_form": {"mean_distance_from_Si_to_its_11_nearest_Al_Å": [2.785, 2.796, 2.807, 2.819, 2.83], "mean_distance_from_an_empty_site_of_Al_to_its_neighbours_Å": [2.759, 2.771, 2.782, 2.793, 2.803]}, "saddle": {"plane": ["(1 -1 1)", "(1 -1 1)", null, "(1 -1 -1)", "(1 -1 -1)"], "mean_distance_from_Si_to_its_8_nearest_Al_Å": [2.692, 2.709, 2.726, 2.732, 2.739], "mean_distance_from_an_empty_site_of_Al_to_its_neighbours_less_any_that_has_left_its_site_Å": [2.823, 2.833, 2.843, 2.857, 2.87]}, "barrier_eV": [0.551, 0.549, 0.547, 0.519, 0.486]}, "uniaxial_stress_along_[1 0 0]_unless_another_is_named": {"strain_%": [-1.0, 0.0, 1.0], "stress_GPa": [-0.74, 0.0, 0.73], "volume_change_per_unit_strain": 0.3, "lowest_form": {"direction": ["[0 0 1]", null, "[1 0 0]"], "mean_distance_from_Si_to_its_11_nearest_Al_Å": [2.803, 2.807, 2.809], "mean_distance_from_an_empty_site_of_Al_to_its_neighbours_Å": [2.778, 2.782, 2.785]}, "saddle": {"direction": ["[1 0 0]", null, "[0 1 0]"], "mean_distance_from_Si_to_its_8_nearest_Al_Å": [2.723, 2.726, 2.728], "mean_distance_from_an_empty_site_of_Al_to_its_neighbours_less_any_that_has_left_its_site_Å": [2.839, 2.843, 2.845]}, "barrier_eV": [0.541, 0.547, 0.513]}}, "run_times": ["PBEsol relaxation and search for lower states of the perfect supercell, in the DFT code (108 atoms): 37 s on 16 vCPUs (AMD EPYC).", "PBEsol relaxation and search for lower states, in the DFT code (107 atoms): 221 s on 16 vCPUs (AMD EPYC).", "PBEsol relaxations and searches for lower states under strain of the perfect supercell, in the DFT code, 7 runs (108 atoms): 57 to 315 s each on 16 vCPUs (AMD EPYC, Intel Xeon).", "PBEsol relaxations and searches for lower states under strain, in the DFT code (107 atoms): 285 s on 16 vCPUs (AMD EPYC).", "PBEsol relaxations and searches for lower states under strain, in the DFT code, in which at least one calculation stopped for want of memory, 2 runs (107 atoms): 252 to 721 s each on 16 vCPUs (Intel Xeon).", "PBEsol relaxations and searches for lower states under strain, in the DFT code, 2 runs (107 atoms): 230 to 761 s each on 32 vCPUs (AMD EPYC).", "PBEsol saddle search, in the DFT code (107 atoms): 219 s on 16 vCPUs (Intel Xeon).", "PBEsol saddle search and search for lower states, in the DFT code, in which at least one calculation stopped for want of memory (107 atoms): 155 s on 16 vCPUs (AMD EPYC).", "PBEsol saddle search and search for lower states, in the DFT code (107 atoms): 147 s on 32 vCPUs (AMD EPYC).", "PBEsol saddle searches and searches for lower states under strain, in the DFT code, in which at least one calculation stopped for want of memory, 3 runs (107 atoms): 132 to 406 s each on 16 vCPUs (AMD EPYC, Intel Xeon).", "PBEsol saddle searches and searches for lower states under strain, in the DFT code, 3 runs (107 atoms): 418 to 1,592 s each on 32 vCPUs (AMD EPYC, Intel Xeon).", "PBEsol saddle searches and searches for lower states under strain, in the DFT code, in which at least one calculation stopped for want of memory, 2 runs (107 atoms): 439 to 441 s each on 32 vCPUs (AMD EPYC, Intel Xeon).", "r²SCAN relaxation and search for lower states of the perfect supercell, in the DFT code (108 atoms): 38 s on 16 vCPUs (AMD EPYC).", "r²SCAN relaxation and search for lower states, in the DFT code (107 atoms): 626 s on 16 vCPUs (Intel Xeon).", "r²SCAN saddle search and search for lower states, in the DFT code, in which at least one calculation stopped for want of memory (107 atoms): 253 s on 16 vCPUs (AMD EPYC).", "r²SCAN saddle search and search for lower states, in the DFT code (107 atoms): 302 s on 32 vCPUs (AMD EPYC).", "RPBE relaxation and search for lower states of the perfect supercell, in the DFT code (108 atoms): 37 s on 16 vCPUs (AMD EPYC).", "RPBE relaxation and search for lower states, in the DFT code (107 atoms): 221 s on 16 vCPUs (AMD EPYC).", "RPBE saddle search and search for lower states, in the DFT code, in which at least one calculation stopped for want of memory (107 atoms): 404 s on 16 vCPUs (Intel Xeon).", "RPBE saddle search and search for lower states, in the DFT code (107 atoms): 209 s on 32 vCPUs (AMD EPYC)."]}